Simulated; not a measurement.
{"material": "amorphous Ba₀.₆Ca₀.₄O₁ on GaN", "family": "amorphous insulators on GaN and silicon carbide", "design": {"channel": "GaN", "host": "Ba", "guest": "Ca", "share": 0.4, "nitrogen": 0}, "what": "one periodic stack of amorphous Ba₀.₆Ca₀.₄O₁ and GaN(0001), with two interfaces", "formula": "Ba30Ca20Ga120H18N120O59", "method": "Quenched from the melt with the learned potential PET-MAD, and partly relaxed in r²SCAN with the channel's inner planes held. The barriers use this stack's line-up, HSE06 edges for the channel, and dielectric-dependent PBE0 edges for the vibrating glass. The channel is two mirrored halves, whose backs are capped with hydrogen and face each other across a gap.", "check_against_measurements": {"summary": "Barriers for holes were compared with 18 photoemission values from three groups, mostly of simple oxides on GaN. A change of insulator within one group's values was 0.63 eV off, against 1.03 eV for predicting no change, but among the metal oxides alone it was hardly better than predicting no change. Barriers for electrons failed the same check (1.6 eV off, no better than no change), and oxynitrides, the interface's own dipole and the other properties are unchecked.", "properties": {"barrier for holes": {"bar": "missed, with an error in a change of 0.63 eV, where 0.5 was allowed and predicting no change gives 1.03", "least_change_taken_as_resolved": "0.65 eV"}}, "failed": {"barrier for electrons": "an error in a change of 1.63 eV, against a bar of 0.50 and 1.60 for predicting no change"}}, "known_limit": "Against 12 measured cases on GaN and SiC, ten of this method's conduction edges were within about 0.8 eV, as often high as low. MgO's was about 3 eV too low, and that of an oxide of Al and Ti 1.5 eV too high. So a change in the barrier for electrons between insulators was no better than predicting none.", "caveats": ["By our own rule, a cell is partly crystallised if its cations' strongest Bragg peak is over half a perfect crystal's. Glassy ones have 0.15 to 0.4 of it, and some lie between.", "The hybrid's gaps of these glasses can miss those of real films by about 2 eV either way. Silica's is 9.9 eV against a measured 8.9 (Afanas'ev and Stesmans, 2000), and MgO's barriers on GaN are 2.3 eV for holes and 0.1 for electrons, against a measured 1.2 and 2.8 (Supardan and colleagues, 2019)."], "quench_ps": 13.8, "partly_crystallised": false, "strongest_bragg_peak_of_the_cations": 0.218, "barriers_ev": {"electrons": 1.696, "holes": -0.63}, "r2scan_gap_at_one_k_point_ev": 0.932, "largest_force_left_ev_angstrom": 0.139, "structure_from_learned_potential": {"lattice_angstrom": [[9.567, 5.524, 0.0], [-9.567, 5.524, 0.0], [0.0, 0.0, 52.224]], "sites_fractional": [["Ga", 1.0, 0.4958, 0.539], ["Ga", 0.1739, 0.8475, 0.5401], ["Ga", 0.0054, 0.0219, 0.5344], ["Ga", 0.1495, 0.3094, 0.5337], ["Ga", 0.3325, 0.6606, 0.5398], ["Ga", 0.3374, 0.1799, 0.5389], ["Ga", 0.499, 0.4991, 0.5285], ["Ga", 0.6724, 0.835, 0.5388], ["Ga", 0.5072, 0.9946, 0.539], ["Ga", 0.6712, 0.3332, 0.5402], ["Ga", 0.8405, 0.6661, 0.5411], ["Ga", 0.8369, 0.1674, 0.5271], ["N", 0.1676, 0.671, 0.5275], ["N", 0.3441, 0.0102, 0.5271], ["N", 0.178, 0.1653, 0.521], ["N", 0.3238, 0.4888, 0.5256], ["N", 0.5003, 0.825, 0.5258], ["N", 0.5078, 0.3356, 0.5247], ["N", 0.671, 0.6661, 0.526], ["N", 0.8307, 0.9973, 0.5224], ["N", 0.6678, 0.1668, 0.5249], ["N", 0.836, 0.4996, 0.5261], ["N", 0.0011, 0.8429, 0.5276], ["N", 0.0017, 0.3376, 0.5222], ["Ga", 0.1667, 0.6679, 0.4891], ["Ga", 0.3342, 0.0011, 0.4889], ["Ga", 0.1688, 0.1661, 0.4852], ["Ga", 0.3304, 0.4999, 0.4868], ["Ga", 0.4999, 0.8323, 0.4883], ["Ga", 0.5006, 0.3303, 0.4869], ["Ga", 0.6709, 0.6696, 0.4874], ["Ga", 0.8326, 0.997, 0.4854], ["Ga", 0.6631, 0.1666, 0.4869], ["Ga", 0.8335, 0.4999, 0.4887], ["Ga", 0.0007, 0.8337, 0.4888], ["Ga", 0.002, 0.337, 0.4853], ["N", 0.0, 0.5, 0.4753], ["N", 0.1667, 0.8333, 0.4753], ["N", 0.0, 0.0, 0.4753], ["N", 0.1667, 0.3333, 0.4753], ["N", 0.3333, 0.6667, 0.4753], ["N", 0.3333, 0.1667, 0.4753], ["N", 0.5, 0.5, 0.4753], ["N", 0.6667, 0.8333, 0.4753], ["N", 0.5, 0.0, 0.4753], ["N", 0.6667, 0.3333, 0.4753], ["N", 0.8333, 0.6667, 0.4753], ["N", 0.8333, 0.1667, 0.4753], ["Ga", 0.0, 0.5, 0.4378], ["Ga", 0.1667, 0.8333, 0.4378], ["Ga", 0.0, 0.0, 0.4378], ["Ga", 0.1667, 0.3333, 0.4378], ["Ga", 0.3333, 0.6667, 0.4378], ["Ga", 0.3333, 0.1667, 0.4378], ["Ga", 0.5, 0.5, 0.4378], ["Ga", 0.6667, 0.8333, 0.4378], ["Ga", 0.5, 0.0, 0.4378], ["Ga", 0.6667, 0.3333, 0.4378], ["Ga", 0.8333, 0.6667, 0.4378], ["Ga", 0.8333, 0.1667, 0.4378], ["N", 0.1667, 0.6667, 0.4255], ["N", 0.3333, 1.0, 0.4255], ["N", 0.1667, 0.1667, 0.4255], ["N", 0.3333, 0.5, 0.4255], ["N", 0.5, 0.8333, 0.4255], ["N", 0.5, 0.3333, 0.4255], ["N", 0.6667, 0.6667, 0.4255], ["N", 0.8333, 1.0, 0.4255], ["N", 0.6667, 0.1667, 0.4255], ["N", 0.8333, 0.5, 0.4255], ["N", 0.0, 0.8333, 0.4255], ["N", 1.0, 0.3333, 0.4255], ["Ga", 0.1667, 0.6667, 0.3881], ["Ga", 0.3333, 1.0, 0.3881], ["Ga", 0.1667, 0.1667, 0.3881], ["Ga", 0.3333, 0.5, 0.3881], ["Ga", 0.5, 0.8333, 0.3881], ["Ga", 0.5, 0.3333, 0.3881], ["Ga", 0.6667, 0.6667, 0.3881], ["Ga", 0.8333, 1.0, 0.3881], ["Ga", 0.6667, 0.1667, 0.3881], ["Ga", 0.8333, 0.5, 0.3881], ["Ga", 0.0, 0.8333, 0.3881], ["Ga", 1.0, 0.3333, 0.3881], ["N", 0.0, 0.5, 0.3758], ["N", 0.1667, 0.8333, 0.3758], ["N", 0.0, 0.0, 0.3758], ["N", 0.1667, 0.3333, 0.3758], ["N", 0.3333, 0.6667, 0.3758], ["N", 0.3333, 0.1667, 0.3758], ["N", 0.5, 0.5, 0.3758], ["N", 0.6667, 0.8333, 0.3758], ["N", 0.5, 0.0, 0.3758], ["N", 0.6667, 0.3333, 0.3758], ["N", 0.8333, 0.6667, 0.3758], ["N", 0.8333, 0.1667, 0.3758], ["Ga", 0.0, 0.5, 0.3383], ["Ga", 0.1667, 0.8333, 0.3383], ["Ga", 0.0, 0.0, 0.3383], ["Ga", 0.1667, 0.3333, 0.3383], ["Ga", 0.3333, 0.6667, 0.3383], ["Ga", 0.3333, 0.1667, 0.3383], ["Ga", 0.5, 0.5, 0.3383], ["Ga", 0.6667, 0.8333, 0.3383], ["Ga", 0.5, 0.0, 0.3383], ["Ga", 0.6667, 0.3333, 0.3383], ["Ga", 0.8333, 0.6667, 0.3383], ["Ga", 0.8333, 0.1667, 0.3383], ["N", 0.1667, 0.6667, 0.3261], ["N", 0.3333, 1.0, 0.3261], ["N", 0.1667, 0.1667, 0.3261], ["N", 0.3333, 0.5, 0.3261], ["N", 0.5, 0.8333, 0.3261], ["N", 0.5, 0.3333, 0.3261], ["N", 0.6667, 0.6667, 0.3261], ["N", 0.8333, 1.0, 0.3261], ["N", 0.6667, 0.1667, 0.3261], ["N", 0.8333, 0.5, 0.3261], ["N", 0.0, 0.8333, 0.3261], ["N", 1.0, 0.3333, 0.3261], ["H", 0.3333, 1.0, 0.3065], ["H", 0.1667, 0.1667, 0.3065], ["H", 0.3333, 0.5, 0.3065], ["H", 0.5, 0.8333, 0.3065], ["H", 0.6667, 0.6667, 0.3065], ["H", 0.6667, 0.1667, 0.3065], ["H", 0.8333, 0.5, 0.3065], ["H", 0.0, 0.8333, 0.3065], ["H", 1.0, 0.3333, 0.3065], ["Ga", 0.0024, 0.5216, 0.0005], ["Ga", 0.1448, 0.8059, 0.0014], ["Ga", 0.0046, 0.991, 0.9996], ["Ga", 0.1642, 0.3332, 0.998], ["Ga", 0.3371, 0.6681, 0.9985], ["Ga", 0.3312, 0.162, 0.0064], ["Ga", 0.4963, 0.4949, 0.9972], ["Ga", 0.6682, 0.8326, 0.9974], ["Ga", 0.4975, 0.998, 0.9959], ["Ga", 0.6743, 0.3359, 0.9961], ["Ga", 0.8321, 0.6641, 0.0099], ["Ga", 0.8343, 0.1691, 0.0054], ["N", 0.176, 0.6636, 0.0151], ["N", 0.322, 0.9871, 0.0099], ["N", 0.1647, 0.1655, 0.0124], ["N", 0.3328, 0.4965, 0.0111], ["N", 0.5053, 0.8377, 0.011], ["N", 0.503, 0.3295, 0.0107], ["N", 0.6623, 0.6635, 0.0119], ["N", 0.8385, 0.0014, 0.0109], ["N", 0.6641, 0.1661, 0.011], ["N", 0.8295, 0.4958, 0.0144], ["N", 0.998, 0.8301, 0.0158], ["N", 0.9993, 0.3428, 0.0105], ["Ga", 0.1687, 0.6661, 0.051], ["Ga", 0.3325, 0.9961, 0.0496], ["Ga", 0.1651, 0.1672, 0.0502], ["Ga", 0.3332, 0.5002, 0.0487], ["Ga", 0.5001, 0.8338, 0.0485], ["Ga", 0.5029, 0.3357, 0.0494], ["Ga", 0.6627, 0.6664, 0.0502], ["Ga", 0.8333, 0.9982, 0.0497], ["Ga", 0.6642, 0.1664, 0.0494], ["Ga", 0.833, 0.4966, 0.0513], ["Ga", 0.0022, 0.8352, 0.0522], ["Ga", 0.0021, 0.3365, 0.0496], ["N", 0.0, 0.5, 0.062], ["N", 0.1667, 0.8333, 0.062], ["N", 0.0, 0.0, 0.062], ["N", 0.1667, 0.3333, 0.062], ["N", 0.3333, 0.6667, 0.062], ["N", 0.3333, 0.1667, 0.062], ["N", 0.5, 0.5, 0.062], ["N", 0.6667, 0.8333, 0.062], ["N", 0.5, 0.0, 0.062], ["N", 0.6667, 0.3333, 0.062], ["N", 0.8333, 0.6667, 0.062], ["N", 0.8333, 0.1667, 0.062], ["Ga", 0.0, 0.5, 0.0995], ["Ga", 0.1667, 0.8333, 0.0995], ["Ga", 0.0, 0.0, 0.0995], ["Ga", 0.1667, 0.3333, 0.0995], ["Ga", 0.3333, 0.6667, 0.0995], ["Ga", 0.3333, 0.1667, 0.0995], ["Ga", 0.5, 0.5, 0.0995], ["Ga", 0.6667, 0.8333, 0.0995], ["Ga", 0.5, 0.0, 0.0995], ["Ga", 0.6667, 0.3333, 0.0995], ["Ga", 0.8333, 0.6667, 0.0995], ["Ga", 0.8333, 0.1667, 0.0995], ["N", 0.1667, 0.6667, 0.1117], ["N", 0.3333, 1.0, 0.1117], ["N", 0.1667, 0.1667, 0.1117], ["N", 0.3333, 0.5, 0.1117], ["N", 0.5, 0.8333, 0.1117], ["N", 0.5, 0.3333, 0.1117], ["N", 0.6667, 0.6667, 0.1117], ["N", 0.8333, 1.0, 0.1117], ["N", 0.6667, 0.1667, 0.1117], ["N", 0.8333, 0.5, 0.1117], ["N", 0.0, 0.8333, 0.1117], ["N", 1.0, 0.3333, 0.1117], ["Ga", 0.1667, 0.6667, 0.1492], ["Ga", 0.3333, 1.0, 0.1492], ["Ga", 0.1667, 0.1667, 0.1492], ["Ga", 0.3333, 0.5, 0.1492], ["Ga", 0.5, 0.8333, 0.1492], ["Ga", 0.5, 0.3333, 0.1492], ["Ga", 0.6667, 0.6667, 0.1492], ["Ga", 0.8333, 1.0, 0.1492], ["Ga", 0.6667, 0.1667, 0.1492], ["Ga", 0.8333, 0.5, 0.1492], ["Ga", 0.0, 0.8333, 0.1492], ["Ga", 1.0, 0.3333, 0.1492], ["N", 0.0, 0.5, 0.1614], ["N", 0.1667, 0.8333, 0.1614], ["N", 0.0, 0.0, 0.1614], ["N", 0.1667, 0.3333, 0.1614], ["N", 0.3333, 0.6667, 0.1614], ["N", 0.3333, 0.1667, 0.1614], ["N", 0.5, 0.5, 0.1614], ["N", 0.6667, 0.8333, 0.1614], ["N", 0.5, 0.0, 0.1614], ["N", 0.6667, 0.3333, 0.1614], ["N", 0.8333, 0.6667, 0.1614], ["N", 0.8333, 0.1667, 0.1614], ["Ga", 0.0, 0.5, 0.1989], ["Ga", 0.1667, 0.8333, 0.1989], ["Ga", 0.0, 0.0, 0.1989], ["Ga", 0.1667, 0.3333, 0.1989], ["Ga", 0.3333, 0.6667, 0.1989], ["Ga", 0.3333, 0.1667, 0.1989], ["Ga", 0.5, 0.5, 0.1989], ["Ga", 0.6667, 0.8333, 0.1989], ["Ga", 0.5, 0.0, 0.1989], ["Ga", 0.6667, 0.3333, 0.1989], ["Ga", 0.8333, 0.6667, 0.1989], ["Ga", 0.8333, 0.1667, 0.1989], ["N", 0.1667, 0.6667, 0.2112], ["N", 0.3333, 1.0, 0.2112], ["N", 0.1667, 0.1667, 0.2112], ["N", 0.3333, 0.5, 0.2112], ["N", 0.5, 0.8333, 0.2112], ["N", 0.5, 0.3333, 0.2112], ["N", 0.6667, 0.6667, 0.2112], ["N", 0.8333, 1.0, 0.2112], ["N", 0.6667, 0.1667, 0.2112], ["N", 0.8333, 0.5, 0.2112], ["N", 0.0, 0.8333, 0.2112], ["N", 1.0, 0.3333, 0.2112], ["H", 0.3333, 1.0, 0.2307], ["H", 0.1667, 0.1667, 0.2307], ["H", 0.3333, 0.5, 0.2307], ["H", 0.5, 0.8333, 0.2307], ["H", 0.6667, 0.6667, 0.2307], ["H", 0.6667, 0.1667, 0.2307], ["H", 0.8333, 0.5, 0.2307], ["H", 0.0, 0.8333, 0.2307], ["H", 1.0, 0.3333, 0.2307], ["Ca", 0.2076, 0.3553, 0.5899], ["Ca", 0.9966, 0.0929, 0.9432], ["O", 0.3054, 0.4826, 0.9129], ["Ba", 0.0745, 0.3845, 0.7733], ["O", 0.185, 0.117, 0.9209], ["O", 0.5356, 0.9903, 0.5733], ["O", 0.7752, 0.0473, 0.7441], ["O", 0.7358, 0.3874, 0.9638], ["O", 0.8915, 0.0275, 0.6919], ["O", 0.2364, 0.9257, 0.8559], ["Ca", 0.614, 0.9702, 0.713], ["Ba", 0.941, 0.5388, 0.6932], ["O", 0.0228, 0.0655, 0.8002], ["O", 0.9711, 0.4465, 0.7344], ["Ba", 0.8421, 0.5288, 0.7674], ["O", 0.3015, 0.6589, 0.7631], ["Ba", 0.5367, 0.6309, 0.7547], ["Ba", 0.5497, 0.267, 0.7199], ["O", 0.3327, 0.2341, 0.5727], ["O", 0.8084, 0.3038, 0.7895], ["O", 0.1912, 0.876, 0.575], ["O", 0.4063, 0.0595, 0.6293], ["Ba", 0.7856, 0.9799, 0.8334], ["O", 0.3259, 0.6246, 0.5742], ["Ba", 0.9721, 0.914, 0.5931], ["Ba", 0.816, 0.1659, 0.588], ["O", 0.0505, 0.9346, 0.6429], ["O", 0.9299, 0.4417, 0.8981], ["O", 0.8833, 0.7794, 0.7465], ["Ba", 0.6247, 0.2467, 0.6525], ["O", 0.7431, 0.8244, 0.6302], ["O", 0.2106, 0.2324, 0.8628], ["Ba", 0.5326, 0.5556, 0.6664], ["O", 0.7192, 0.6004, 0.9053], ["O", 0.583, 0.3099, 0.8418], ["Ba", 0.2584, 0.5644, 0.7144], ["O", 0.088, 0.3631, 0.6824], ["O", 0.939, 0.2533, 0.8428], ["Ba", 0.2413, 0.8417, 0.7495], ["O", 0.8413, 0.1481, 0.9266], ["Ba", 0.0237, 0.2751, 0.8874], ["O", 0.1924, 0.3011, 0.7407], ["Ba", 0.1123, 0.5351, 0.936], ["O", 0.6833, 0.8249, 0.9629], ["Ca", 0.9, 0.2261, 0.7136], ["Ca", 0.1398, 0.0265, 0.8797], ["Ba", 0.3666, 0.7891, 0.8776], ["O", 0.05, 0.2063, 0.6195], ["O", 0.7845, 0.6414, 0.6823], ["Ca", 0.9018, 0.0233, 0.6499], ["Ca", 0.6422, 0.9713, 0.9401], ["O", 0.0354, 0.6673, 0.9751], ["Ba", 0.2351, 0.9314, 0.9431], ["Ca", 0.43, 0.0726, 0.8332], ["O", 0.1356, 0.2971, 0.9641], ["Ba", 0.277, 0.2025, 0.6375], ["O", 0.8518, 0.6532, 0.5759], ["O", 0.1692, 0.7593, 0.9097], ["O", 0.7238, 0.8571, 0.5721], ["O", 0.9112, 0.8956, 0.8674], ["O", 0.8893, 0.5921, 0.8214], ["Ba", 0.0736, 0.8687, 0.8175], ["Ba", 0.4438, 0.4139, 0.8754], ["Ba", 0.4186, 0.702, 0.812], ["Ca", 0.845, 0.4693, 0.6028], ["Ca", 0.812, 0.3554, 0.8303], ["O", 0.6875, 0.4885, 0.6291], ["O", 0.0003, 0.4532, 0.5731], ["O", 0.7072, 0.2033, 0.6958], ["Ca", 0.6948, 0.7649, 0.8845], ["Ca", 0.1291, 0.2527, 0.8267], ["Ba", 0.6187, 0.0708, 0.778], ["O", 0.5575, 0.8274, 0.9077], ["Ba", 0.6284, 0.5295, 0.8181], ["O", 0.579, 0.4219, 0.7617], ["Ba", 0.7829, 0.6427, 0.9496], ["O", 0.1843, 0.732, 0.6986], ["O", 0.3296, 0.6797, 0.9643], ["Ba", 0.5722, 0.4975, 0.5909], ["O", 0.5014, 0.4913, 0.9625], ["Ca", 0.4738, 0.6552, 0.9383], ["O", 0.0233, 0.9434, 0.9673], ["O", 0.3125, 0.4202, 0.8042], ["Ba", 0.2166, 0.8459, 0.6548], ["Ba", 0.7163, 0.2888, 0.9194], ["O", 0.6626, 0.8046, 0.7917], ["O", 0.3684, 0.4627, 0.6205], ["Ba", 0.3206, 0.2362, 0.7769], ["Ca", 0.8033, 0.8105, 0.7086], ["O", 0.5604, 0.7318, 0.7087], ["Ca", 0.4119, 0.0825, 0.588], ["O", 0.5353, 0.9458, 0.8348], ["O", 0.3155, 0.0048, 0.7939], ["Ca", 0.0501, 0.3892, 0.6415], ["O", 0.5465, 0.6458, 0.8522], ["O", 0.0575, 0.6156, 0.6284], ["O", 0.4711, 0.0279, 0.7351], ["O", 0.8308, 0.2873, 0.6269], ["Ba", 0.535, 0.7998, 0.604], ["Ba", 0.1588, 0.1848, 0.7008], ["Ca", 0.3112, 0.3302, 0.9391], ["Ca", 0.8659, 0.9425, 0.7687], ["O", 0.0338, 0.1694, 0.5601], ["O", 0.4108, 0.295, 0.6802], ["Ca", 0.8521, 0.7056, 0.6431], ["Ba", 0.9535, 0.6571, 0.8778], ["O", 0.5, 0.029, 0.9618], ["Ca", 0.1544, 0.6673, 0.5893], ["O", 0.6553, 0.3132, 0.5748]]}, "structure_after_r2scan": {"lattice_angstrom": [[9.567, 5.524, 0.0], [-9.567, 5.524, 0.0], [0.0, 0.0, 52.224]], "sites_fractional": [["Ga", 0.9989, 0.4967, 0.539], ["Ga", 0.1741, 0.8506, 0.5397], ["Ga", 0.0012, 0.0169, 0.5336], ["Ga", 0.1502, 0.3127, 0.5337], ["Ga", 0.3317, 0.662, 0.5394], ["Ga", 0.3356, 0.1808, 0.5386], ["Ga", 0.4987, 0.4974, 0.5295], ["Ga", 0.6679, 0.8313, 0.5389], ["Ga", 0.5089, 0.9974, 0.5395], ["Ga", 0.6722, 0.3336, 0.5408], ["Ga", 0.8405, 0.6671, 0.5408], ["Ga", 0.8491, 0.1671, 0.532], ["N", 0.1669, 0.6728, 0.5274], ["N", 0.3454, 0.0127, 0.5267], ["N", 0.1741, 0.1653, 0.5214], ["N", 0.3252, 0.4902, 0.5254], ["N", 0.4989, 0.8266, 0.5257], ["N", 0.5077, 0.3345, 0.5246], ["N", 0.6698, 0.6647, 0.5256], ["N", 0.8267, 0.9925, 0.5223], ["N", 0.6764, 0.168, 0.5263], ["N", 0.8352, 0.5003, 0.526], ["N", 0.0012, 0.8422, 0.5268], ["N", 0.0035, 0.341, 0.5221], ["Ga", 0.1662, 0.6678, 0.4892], ["Ga", 0.3351, 0.0017, 0.489], ["Ga", 0.1685, 0.1662, 0.4855], ["Ga", 0.3305, 0.4998, 0.4871], ["Ga", 0.4999, 0.8329, 0.4885], ["Ga", 0.5011, 0.3306, 0.4872], ["Ga", 0.6704, 0.6693, 0.4877], ["Ga", 0.8317, 0.998, 0.4859], ["Ga", 0.6664, 0.1669, 0.4884], ["Ga", 0.8333, 0.4997, 0.4889], ["Ga", 0.0004, 0.8336, 0.4886], ["Ga", 0.0003, 0.3359, 0.4858], ["N", 0.0, 0.5, 0.4753], ["N", 0.1667, 0.8333, 0.4753], ["N", 0.0, 0.0, 0.4753], ["N", 0.1667, 0.3333, 0.4753], ["N", 0.3333, 0.6667, 0.4753], ["N", 0.3333, 0.1667, 0.4753], ["N", 0.5, 0.5, 0.4753], ["N", 0.6667, 0.8333, 0.4753], ["N", 0.5, 0.0, 0.4753], ["N", 0.6667, 0.3333, 0.4753], ["N", 0.8333, 0.6667, 0.4753], ["N", 0.8333, 0.1667, 0.4753], ["Ga", 0.0, 0.5, 0.4378], ["Ga", 0.1667, 0.8333, 0.4378], ["Ga", 0.0, 0.0, 0.4378], ["Ga", 0.1667, 0.3333, 0.4378], ["Ga", 0.3333, 0.6667, 0.4378], ["Ga", 0.3333, 0.1667, 0.4378], ["Ga", 0.5, 0.5, 0.4378], ["Ga", 0.6667, 0.8333, 0.4378], ["Ga", 0.5, 0.0, 0.4378], ["Ga", 0.6667, 0.3333, 0.4378], ["Ga", 0.8333, 0.6667, 0.4378], ["Ga", 0.8333, 0.1667, 0.4378], ["N", 0.1667, 0.6667, 0.4255], ["N", 0.3333, 1.0, 0.4255], ["N", 0.1667, 0.1667, 0.4255], ["N", 0.3333, 0.5, 0.4255], ["N", 0.5, 0.8333, 0.4255], ["N", 0.5, 0.3333, 0.4255], ["N", 0.6667, 0.6667, 0.4255], ["N", 0.8333, 1.0, 0.4255], ["N", 0.6667, 0.1667, 0.4255], ["N", 0.8333, 0.5, 0.4255], ["N", 0.0, 0.8333, 0.4255], ["N", 1.0, 0.3333, 0.4255], ["Ga", 0.1667, 0.6667, 0.3881], ["Ga", 0.3333, 1.0, 0.3881], ["Ga", 0.1667, 0.1667, 0.3881], ["Ga", 0.3333, 0.5, 0.3881], ["Ga", 0.5, 0.8333, 0.3881], ["Ga", 0.5, 0.3333, 0.3881], ["Ga", 0.6667, 0.6667, 0.3881], ["Ga", 0.8333, 1.0, 0.3881], ["Ga", 0.6667, 0.1667, 0.3881], ["Ga", 0.8333, 0.5, 0.3881], ["Ga", 0.0, 0.8333, 0.3881], ["Ga", 1.0, 0.3333, 0.3881], ["N", 0.0, 0.5, 0.3758], ["N", 0.1667, 0.8333, 0.3758], ["N", 0.0, 0.0, 0.3758], ["N", 0.1667, 0.3333, 0.3758], ["N", 0.3333, 0.6667, 0.3758], ["N", 0.3333, 0.1667, 0.3758], ["N", 0.5, 0.5, 0.3758], ["N", 0.6667, 0.8333, 0.3758], ["N", 0.5, 0.0, 0.3758], ["N", 0.6667, 0.3333, 0.3758], ["N", 0.8333, 0.6667, 0.3758], ["N", 0.8333, 0.1667, 0.3758], ["Ga", 0.0, 0.5, 0.3383], ["Ga", 0.1667, 0.8333, 0.3383], ["Ga", 0.0, 0.0, 0.3383], ["Ga", 0.1667, 0.3333, 0.3383], ["Ga", 0.3333, 0.6667, 0.3383], ["Ga", 0.3333, 0.1667, 0.3383], ["Ga", 0.5, 0.5, 0.3383], ["Ga", 0.6667, 0.8333, 0.3383], ["Ga", 0.5, 0.0, 0.3383], ["Ga", 0.6667, 0.3333, 0.3383], ["Ga", 0.8333, 0.6667, 0.3383], ["Ga", 0.8333, 0.1667, 0.3383], ["N", 0.1667, 0.6667, 0.3261], ["N", 0.3333, 1.0, 0.3261], ["N", 0.1667, 0.1667, 0.3261], ["N", 0.3333, 0.5, 0.3261], ["N", 0.5, 0.8333, 0.3261], ["N", 0.5, 0.3333, 0.3261], ["N", 0.6667, 0.6667, 0.3261], ["N", 0.8333, 1.0, 0.3261], ["N", 0.6667, 0.1667, 0.3261], ["N", 0.8333, 0.5, 0.3261], ["N", 0.0, 0.8333, 0.3261], ["N", 1.0, 0.3333, 0.3261], ["H", 0.3333, 1.0, 0.3065], ["H", 0.1667, 0.1667, 0.3065], ["H", 0.3333, 0.5, 0.3065], ["H", 0.5, 0.8333, 0.3065], ["H", 0.6667, 0.6667, 0.3065], ["H", 0.6667, 0.1667, 0.3065], ["H", 0.8333, 0.5, 0.3065], ["H", 0.0, 0.8333, 0.3065], ["H", 1.0, 0.3333, 0.3065], ["Ga", 0.999, 0.5174, 0.0021], ["Ga", 0.147, 0.8113, 0.0025], ["Ga", 0.0014, 0.9934, 0.9992], ["Ga", 0.1643, 0.3346, 0.998], ["Ga", 0.3347, 0.6691, 0.9981], ["Ga", 0.3308, 0.1637, 0.006], ["Ga", 0.4969, 0.498, 0.9968], ["Ga", 0.667, 0.8311, 0.9967], ["Ga", 0.4958, 0.9993, 0.9962], ["Ga", 0.6711, 0.3379, 0.9968], ["Ga", 0.8492, 0.6659, 0.0034], ["Ga", 0.8332, 0.17, 0.005], ["N", 0.1735, 0.6645, 0.015], ["N", 0.3231, 0.9898, 0.0107], ["N", 0.1642, 0.1665, 0.0123], ["N", 0.3328, 0.4992, 0.0112], ["N", 0.504, 0.8373, 0.0109], ["N", 0.5004, 0.3314, 0.0111], ["N", 0.6721, 0.6645, 0.0101], ["N", 0.8353, 0.0018, 0.011], ["N", 0.6634, 0.1672, 0.0111], ["N", 0.8274, 0.4935, 0.0151], ["N", 1.0, 0.8362, 0.0158], ["N", 0.9991, 0.342, 0.0112], ["Ga", 0.1686, 0.6662, 0.051], ["Ga", 0.3324, 0.9966, 0.0495], ["Ga", 0.1647, 0.1668, 0.0498], ["Ga", 0.3335, 0.5006, 0.0485], ["Ga", 0.5004, 0.8337, 0.0482], ["Ga", 0.5027, 0.3361, 0.0492], ["Ga", 0.6668, 0.6664, 0.0484], ["Ga", 0.8328, 0.9979, 0.0493], ["Ga", 0.6644, 0.167, 0.0491], ["Ga", 0.8323, 0.4987, 0.0511], ["Ga", 0.0, 0.834, 0.0516], ["Ga", 0.0016, 0.3363, 0.0496], ["N", 0.0, 0.5, 0.062], ["N", 0.1667, 0.8333, 0.062], ["N", 0.0, 0.0, 0.062], ["N", 0.1667, 0.3333, 0.062], ["N", 0.3333, 0.6667, 0.062], ["N", 0.3333, 0.1667, 0.062], ["N", 0.5, 0.5, 0.062], ["N", 0.6667, 0.8333, 0.062], ["N", 0.5, 0.0, 0.062], ["N", 0.6667, 0.3333, 0.062], ["N", 0.8333, 0.6667, 0.062], ["N", 0.8333, 0.1667, 0.062], ["Ga", 0.0, 0.5, 0.0995], ["Ga", 0.1667, 0.8333, 0.0995], ["Ga", 0.0, 0.0, 0.0995], ["Ga", 0.1667, 0.3333, 0.0995], ["Ga", 0.3333, 0.6667, 0.0995], ["Ga", 0.3333, 0.1667, 0.0995], ["Ga", 0.5, 0.5, 0.0995], ["Ga", 0.6667, 0.8333, 0.0995], ["Ga", 0.5, 0.0, 0.0995], ["Ga", 0.6667, 0.3333, 0.0995], ["Ga", 0.8333, 0.6667, 0.0995], ["Ga", 0.8333, 0.1667, 0.0995], ["N", 0.1667, 0.6667, 0.1117], ["N", 0.3333, 1.0, 0.1117], ["N", 0.1667, 0.1667, 0.1117], ["N", 0.3333, 0.5, 0.1117], ["N", 0.5, 0.8333, 0.1117], ["N", 0.5, 0.3333, 0.1117], ["N", 0.6667, 0.6667, 0.1117], ["N", 0.8333, 1.0, 0.1117], ["N", 0.6667, 0.1667, 0.1117], ["N", 0.8333, 0.5, 0.1117], ["N", 0.0, 0.8333, 0.1117], ["N", 1.0, 0.3333, 0.1117], ["Ga", 0.1667, 0.6667, 0.1492], ["Ga", 0.3333, 1.0, 0.1492], ["Ga", 0.1667, 0.1667, 0.1492], ["Ga", 0.3333, 0.5, 0.1492], ["Ga", 0.5, 0.8333, 0.1492], ["Ga", 0.5, 0.3333, 0.1492], ["Ga", 0.6667, 0.6667, 0.1492], ["Ga", 0.8333, 1.0, 0.1492], ["Ga", 0.6667, 0.1667, 0.1492], ["Ga", 0.8333, 0.5, 0.1492], ["Ga", 0.0, 0.8333, 0.1492], ["Ga", 1.0, 0.3333, 0.1492], ["N", 0.0, 0.5, 0.1614], ["N", 0.1667, 0.8333, 0.1614], ["N", 0.0, 0.0, 0.1614], ["N", 0.1667, 0.3333, 0.1614], ["N", 0.3333, 0.6667, 0.1614], ["N", 0.3333, 0.1667, 0.1614], ["N", 0.5, 0.5, 0.1614], ["N", 0.6667, 0.8333, 0.1614], ["N", 0.5, 0.0, 0.1614], ["N", 0.6667, 0.3333, 0.1614], ["N", 0.8333, 0.6667, 0.1614], ["N", 0.8333, 0.1667, 0.1614], ["Ga", 0.0, 0.5, 0.1989], ["Ga", 0.1667, 0.8333, 0.1989], ["Ga", 0.0, 0.0, 0.1989], ["Ga", 0.1667, 0.3333, 0.1989], ["Ga", 0.3333, 0.6667, 0.1989], ["Ga", 0.3333, 0.1667, 0.1989], ["Ga", 0.5, 0.5, 0.1989], ["Ga", 0.6667, 0.8333, 0.1989], ["Ga", 0.5, 0.0, 0.1989], ["Ga", 0.6667, 0.3333, 0.1989], ["Ga", 0.8333, 0.6667, 0.1989], ["Ga", 0.8333, 0.1667, 0.1989], ["N", 0.1667, 0.6667, 0.2112], ["N", 0.3333, 1.0, 0.2112], ["N", 0.1667, 0.1667, 0.2112], ["N", 0.3333, 0.5, 0.2112], ["N", 0.5, 0.8333, 0.2112], ["N", 0.5, 0.3333, 0.2112], ["N", 0.6667, 0.6667, 0.2112], ["N", 0.8333, 1.0, 0.2112], ["N", 0.6667, 0.1667, 0.2112], ["N", 0.8333, 0.5, 0.2112], ["N", 0.0, 0.8333, 0.2112], ["N", 1.0, 0.3333, 0.2112], ["H", 0.3333, 1.0, 0.2307], ["H", 0.1667, 0.1667, 0.2307], ["H", 0.3333, 0.5, 0.2307], ["H", 0.5, 0.8333, 0.2307], ["H", 0.6667, 0.6667, 0.2307], ["H", 0.6667, 0.1667, 0.2307], ["H", 0.8333, 0.5, 0.2307], ["H", 0.0, 0.8333, 0.2307], ["H", 1.0, 0.3333, 0.2307], ["Ca", 0.2055, 0.3785, 0.5903], ["Ca", 0.9823, 0.0971, 0.9423], ["O", 0.2684, 0.4861, 0.9133], ["Ba", 0.0426, 0.4032, 0.7727], ["O", 0.1745, 0.1249, 0.9207], ["O", 0.5278, 0.9934, 0.574], ["O", 0.7289, 0.0333, 0.7406], ["O", 0.722, 0.3977, 0.9646], ["O", 0.8985, 0.0406, 0.692], ["O", 0.1953, 0.9245, 0.8558], ["Ca", 0.5584, 0.9698, 0.7122], ["Ba", 0.916, 0.5523, 0.6921], ["O", 0.9772, 0.0719, 0.8024], ["O", 0.9237, 0.4469, 0.7323], ["Ba", 0.8065, 0.537, 0.7671], ["O", 0.2645, 0.6726, 0.7625], ["Ba", 0.5196, 0.6554, 0.7543], ["Ba", 0.5426, 0.2872, 0.7207], ["O", 0.3244, 0.2393, 0.5715], ["O", 0.7695, 0.3073, 0.7887], ["O", 0.1892, 0.8842, 0.5742], ["O", 0.3971, 0.0719, 0.6291], ["Ba", 0.7421, 0.9861, 0.8349], ["O", 0.3216, 0.6246, 0.5736], ["Ba", 0.9603, 0.9222, 0.5937], ["Ba", 0.8064, 0.1773, 0.5916], ["O", 0.0387, 0.9459, 0.6412], ["O", 0.8898, 0.4584, 0.9018], ["O", 0.822, 0.7781, 0.75], ["Ba", 0.6111, 0.2621, 0.6529], ["O", 0.7386, 0.8643, 0.6303], ["O", 0.1632, 0.2351, 0.863], ["Ba", 0.5079, 0.5655, 0.6689], ["O", 0.6397, 0.5875, 0.9063], ["O", 0.5399, 0.321, 0.8403], ["Ba", 0.2265, 0.5715, 0.7149], ["O", 0.073, 0.3665, 0.6824], ["O", 0.8959, 0.2639, 0.8444], ["Ba", 0.2065, 0.8572, 0.7493], ["O", 0.8252, 0.157, 0.9281], ["Ba", 0.9913, 0.2921, 0.8879], ["O", 0.1498, 0.3082, 0.7419], ["Ba", 0.0872, 0.5473, 0.9357], ["O", 0.6673, 0.8259, 0.9621], ["Ca", 0.8701, 0.2213, 0.7127], ["Ca", 0.1078, 0.0331, 0.8798], ["Ba", 0.3437, 0.807, 0.8763], ["O", 0.0466, 0.2263, 0.6188], ["O", 0.758, 0.6602, 0.6852], ["Ca", 0.9014, 0.0559, 0.6505], ["Ca", 0.6269, 0.9759, 0.9402], ["O", 0.006, 0.6679, 0.9785], ["Ba", 0.2215, 0.9432, 0.9425], ["Ca", 0.3884, 0.0817, 0.8327], ["O", 0.1225, 0.2933, 0.9648], ["Ba", 0.2665, 0.2133, 0.638], ["O", 0.8552, 0.6614, 0.5753], ["O", 0.1419, 0.7676, 0.9105], ["O", 0.7043, 0.8398, 0.5725], ["O", 0.879, 0.8882, 0.8702], ["O", 0.8543, 0.599, 0.8225], ["Ba", 0.0346, 0.8801, 0.8167], ["Ba", 0.4063, 0.4207, 0.8733], ["Ba", 0.3756, 0.7109, 0.8112], ["Ca", 0.8523, 0.4926, 0.6045], ["Ca", 0.7677, 0.3592, 0.8294], ["O", 0.6994, 0.5229, 0.6293], ["O", 0.9983, 0.4574, 0.5732], ["O", 0.6732, 0.1909, 0.694], ["Ca", 0.6575, 0.7676, 0.8841], ["Ca", 0.0844, 0.2636, 0.8269], ["Ba", 0.5797, 0.0709, 0.7777], ["O", 0.5297, 0.8369, 0.9079], ["Ba", 0.597, 0.5467, 0.817], ["O", 0.5446, 0.4378, 0.7625], ["Ba", 0.7565, 0.6422, 0.946], ["O", 0.158, 0.7463, 0.6985], ["O", 0.3112, 0.6823, 0.9646], ["Ba", 0.5742, 0.5114, 0.5912], ["O", 0.4829, 0.4921, 0.9624], ["Ca", 0.4514, 0.6563, 0.9364], ["O", 0.0039, 0.9442, 0.9665], ["O", 0.269, 0.4317, 0.8047], ["Ba", 0.2051, 0.8545, 0.6541], ["Ba", 0.6826, 0.2883, 0.9211], ["O", 0.6233, 0.8321, 0.7923], ["O", 0.3674, 0.4746, 0.6203], ["Ba", 0.2904, 0.2541, 0.7775], ["Ca", 0.772, 0.8327, 0.7107], ["O", 0.5188, 0.7362, 0.7068], ["Ca", 0.4042, 0.0887, 0.5879], ["O", 0.4952, 0.9577, 0.8362], ["O", 0.277, 0.015, 0.7936], ["Ca", 0.05, 0.4087, 0.6421], ["O", 0.5135, 0.6627, 0.8511], ["O", 0.075, 0.6235, 0.6272], ["O", 0.4355, 0.0446, 0.7354], ["O", 0.8272, 0.3083, 0.6288], ["Ba", 0.5235, 0.8042, 0.6051], ["Ba", 0.1512, 0.198, 0.7028], ["Ca", 0.2946, 0.3392, 0.9377], ["Ca", 0.8282, 0.9592, 0.7698], ["O", 0.0075, 0.1676, 0.5581], ["O", 0.4046, 0.3085, 0.6804], ["Ca", 0.8291, 0.7381, 0.6468], ["Ba", 0.9328, 0.6706, 0.8753], ["O", 0.4918, 0.0387, 0.9628], ["Ca", 0.1555, 0.6763, 0.5879], ["O", 0.6539, 0.3213, 0.5755]]}, "definitions": "The barrier for holes is the channel's valence edge less the insulator's, and that for electrons is the insulator's conduction edge less the channel's. By our own rule, the glass's valence edge passes over one filled level for every 20 anions, which in oxides usually puts it 0.2 to 0.7 eV under the highest, and with nitrogen can put it further. Its conduction edge passes over up to as many empty levels that are spread over fewer than ten atoms.", "run_times": ["r²SCAN and HSE06 on the channel's crystal (4 atoms): 11 s on 16 vCPUs (Intel Xeon).", "melt, quench and vibrations of the glass with PET-MAD, 6 runs (96 atoms): 1,419 to 2,198 s each on 4 vCPUs (AMD EPYC).", "r²SCAN relaxation of the glass in the DFT code, 6 runs (96 atoms): 370 to 1,364 s each on 16 vCPUs (Intel Xeon).", "levels of the glass in the DFT code, once with HSE06 and twice with dielectric-dependent PBE0, 6 runs (96 atoms): 378 to 647 s each on 16 vCPUs (Intel Xeon).", "melt and quench of the insulator on the channel with PET-MAD, 10 runs (277 atoms): 812 to 1,783 s each on 16 vCPUs (AMD EPYC).", "r²SCAN relaxation of the stack in the DFT code, 10 runs (367 atoms): 680 to 2,554 s each on 16 vCPUs (Intel Xeon)."]}